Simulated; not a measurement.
{"formula": "Co3SnB", "space_group": "Pm-3m", "property": "surface energy and work function", "of": {"face": "(1 1 1)", "termination": "half a plane of B, with Co3Sn at 1.11 Å beneath it as cut"}, "method": {"name": "r²SCAN on a slab", "program": "dft", "known_error": "In our r²SCAN tests on four faces of Fe and Ni, work functions were 0.25 to 1.0 eV too low, and Fe's mean surface energy matched measurement; other magnets' are untested."}, "notes": ["The slab was started in the crystal's magnetic order, and no other was tried at the face.", "The surface stress is rough: in our test on one face of a metal, it went from 0.8 to 1.9 N/m with the mesh and the thickness.", "The moments are sizes, for each element's outermost atoms, however deep those lie. Each is within a sphere whose radius is about 0.4 of its atom's shortest bond, so a change in that bond at the face changes the value by that alone.", "The cut leaves half of one plane on each side, and a face that ends in a whole plane can have very different values.", "The cut breaks 23.3 Co–Co (2.73 Å), 23.3 Co–Sn (2.73 Å) and 11.6 Co–B (1.93 Å) bonds per nm², for the two new faces together.", "The slab is bare and stoichiometric. A learned potential (PET-OMat) chose its cut and starting positions, from which r²SCAN relaxed it. A reconstruction may have been missed, and no other thickness was tried.", "The values leave out spin–orbit coupling.", "The remaining notes are on the crystal's structure and ground state.", "r²SCAN puts the magnetic metals Cr, Fe and Co too low in energy beside many of their compounds, so one that has been made can seem unstable, most of all where that element is among its competing phases. r²SCAN puts grey tin, the reference for Sn, about 0.1 eV per atom too far below white tin, the metal (against the real difference in Mehl et al., arXiv:2010.07168). So a metal's formation energy can be about 0.1 eV too high for each Sn atom, as our fit to measured intermetallics also finds, with a wide scatter. That changes its energy above the hull only where elemental Sn is a competing phase.", "r²SCAN can give a metal moments that are too large, or that the real one lacks, and can choose the wrong order."], "values": {"surface_energy_J_per_m2": 1.85, "work_function_eV": 4.7, "tensile_surface_stress_averaged_over_directions_N_per_m": 2.7, "outer_atoms_move_out_from_slab_middle_A": {"B": 0.04}, "moment_within_spheres_of_topmost_atoms_μB": {"Co": {"least": 1.03, "greatest": 1.69}}, "their_moment_within_spheres_in_the_crystal_μB": {"Co": 1.01}}, "structure": {"cell": {"a": 3.857}, "sites": [["Co", "3c", 0, 0.5, 0.5], ["Sn", "1a", 0, 0, 0], ["B", "1b", 0.5, 0.5, 0.5]], "relaxed_in": "r²SCAN", "starting_structure": "a calculated one from the Alexandria database", "slab": {"atoms": 50, "thickness_A": 11.1, "surface_cell": {"a": 5.45, "b": 9.45, "gamma": 90.0}}}, "ground_state": {"method": "r²SCAN", "program": "dft", "energy_above_hull_meV_per_atom": 136, "magnetic_order": "ferromagnetic"}, "notes_on_the_results": {"notes": ["Another cut of this face gives 1.88 J/m², as the mean of its two sides."]}, "run_times": {"this_property": ["The learned potential PET-OMat, first guess at the structure, which DFT may not use (5 atoms): 12 s on 4 vCPUs (AMD EPYC).", "The learned potential PET-OMat, screening and relaxations of candidate slabs, 3 runs (at most 96 atoms): from 34 s (1 face) to 2.0 min (7 faces) on 16 vCPUs (AMD EPYC), summing to 3.4 min.", "r²SCAN relaxation in a fixed cell (15 atoms, 100 k-points, spin-polarised, cell with vacuum, 4 steps): 42 s on 4 vCPUs (AMD EPYC 9R45).", "r²SCAN relaxation in a fixed cell, 4 runs (spin-polarised, cell with vacuum): from 27 s (25 atoms, 49 k-points, 4 steps) to 1.8 min (50 atoms, 28 k-points, 5 steps) on 16 vCPUs (AMD EPYC), summing to 3.8 min.", "r²SCAN single point, 7 runs (spin-polarised): from 26 s (15 atoms, 225 k-points, cell with vacuum) to 2.3 min (50 atoms, 60 k-points, cell with vacuum) on 16 vCPUs, summing to 8.5 min.", "r²SCAN single point, 3 runs (5 atoms, spin-polarised): from 17 s (3,000 k-points) to 41 s (3,600 k-points) on 4 vCPUs, summing to 83 s.", "Together these used 4.3 vCPU-hours.", "These runs were for 5 cuts of its faces together."]}}